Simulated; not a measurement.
{"formula": "Sr7In3N2", "space_group": "Cmmm", "property": "magnetic moments under pressure", "method": {"name": "r²SCAN, from cells of slightly less and more volume with the shape and atoms relaxed, at 0 K", "program": "dft", "known_error": "In our tests of r²SCAN on three strongly magnetic metals, the net moment's fall with pressure was within 12% of the measured one in two of them, but three times too small in YFe₂, and in 29 crystals whose d ln m/d ln V was 1 or more, another meta-GGA found no magnetic order in half, and typically differed by a factor of two in the rest."}, "caution": "Some of these results are doubtful; see the notes after them.", "structure": {"cell": {"a": 5.222, "b": 26.263, "c": 5.244}, "sites": [["Sr", "2a", 0, 0, 0], ["Sr", "4i", 0, 0.1978, 0], ["Sr", "4i", 0, 0.398, 0], ["Sr", "4j", 0, 0.1005, 0.5], ["In", "2c", 0.5, 0, 0.5], ["In", "4j", 0, 0.2879, 0.5], ["N", "4i", 0, 0.1035, 0]], "relaxed_in": "r²SCAN", "starting_structure": "a calculated one, made by putting other elements into a structure from the Materials Project or the Crystallography Open Database and relaxing it with the learned potential PET-OMat"}, "values": {"log_moment_slope_with_log_volume": 0.08, "hydrostatic_bulk_modulus_GPa": 37.0}, "ground_state": {"method": "r²SCAN", "program": "dft", "energy_above_hull_meV_per_atom": 19, "magnetic_order": "antiferromagnetic"}, "notes_on_the_results": {"notes": ["With 2% less and more volume (steps of 0.02 in ln V), and the shape and atoms relaxed, in the same magnetic order, the pressure changes by +0.77 and −0.71 GPa, which is a bulk modulus of 37.0 GPa. Each 1% of volume changes a by 0.31%, b by 0.47% and c by 0.22%.", "The integral of the spin density's size, which is 0.11 μB per atom, changes by −0.03% when squeezed and by +0.31% when stretched, so d ln m/d ln V is 0.08.", "Its elastic constants didn't settle whether the structure is mechanically stable, and these results are for it with its symmetry kept.", "The remaining notes are on the crystal's structure and ground state.", "DFT often gives a metal weak moments that the real one lacks, so this one's may not be real.", "Against the structure on which the magnetic orders were first compared, the lowest one's relaxation shifts atoms by up to 0.05 Å."]}, "run_times": {"this_property": ["r²SCAN relaxation in a fixed cell, 8 runs (24 atoms, 120 k-points, spin-polarised): from 63 s (3 steps) to 6.1 min (5 steps) on 16 vCPUs, summing to 24 min."]}}